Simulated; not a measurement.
{"material": "amorphous Ta₅₉Al₂₂Hf₁₉ oxide", "family": "amorphous high-κ oxides", "design": {"base": "Ta", "second": "Hf", "second_percent": 19, "third": "Al", "third_percent": 22, "fourth": null, "fourth_percent": 0, "nitrogen": 0}, "nominal_atomic_percent": {"Al": 6.91, "Hf": 5.97, "O": 68.6, "Ta": 18.52}, "method": "The learned potential PET-MAD-S 1.6 cooled 6 melts of about 102 atoms (starting temperature 4200 to 4400 K) at 92 to 97 K/ps, with its pressure corrected to DFT's, to 45% of their starting temperature, and then to 300 K in a few ps. r²SCAN+rVV10 then relaxed each glass's atoms and volume at 0 K. Springs kept the hot anions from pairing. So fast a quench leaves more disorder than a real glass has, and the composition may really crystallise or unmix. VASP then calculated the cells in r²SCAN+rVV10 at one k-point, without spin. A cell counts as relaxed if no force is over 0.15 eV/Å. A learned potential proposes how the ions follow a strain or a field, and directions in which it slides are pinned. That can leave one cell's modulus a fifth too high. The moduli are Voigt's averages, an upper bound. Neighbours are counted within 1.32 times the cation's usual distance to its three nearest anions, and their means are over the cations. The mean bond length averages each kind of bond's median. The formation energy is from the elements' crystals and molecules, whose runs had their own cutoff and k-meshes, with no correction. The electrons' responses are plain r²SCAN's. The spectrum is of independent electrons on a finer mesh, with the empty bands raised by HSE06's shift. Tauc's line is fitted where α is 30,000 to 200,000 per cm, and no gap is given where it ends well below the cells' lowest transitions. The index is at 633 nm, from ε∞ in a finite field, with that spectrum's dispersion.", "check_against_measurements": {"summary": "Against measurements on dense films and bulk glasses of oxides and oxynitrides, this method's mean error, and its root-mean-square error in a change, were: density 1% low and 5% (45 cases); Young's modulus 18% low and 21% (29 cases); index 1% high and 3% (34 cases); dielectric constant κ 3% low and 37% (76 cases); Tauc gap 13% low and 23% (31 cases, and 1 with no value). Over amorphous materials of all sorts, they were 1% high and 2% for 50 bond lengths, and 1% high and 13% for 53 coordination numbers. No formation energy or thermal conductivity was compared.", "properties": {"density": {"bar": "met", "least_change_taken_as_resolved": "12%"}, "Young's modulus": {"bar": "missed, with an error in a change of 21% (23% among films), against a bar of 11% and 64% for predicting no change", "least_change_taken_as_resolved": "26%"}, "refractive index": {"bar": "missed, with an error in a change of 4.1% among films, against a bar of 3.5% and 19% for predicting no change", "least_change_taken_as_resolved": "7%"}, "dielectric constant κ": {"bar": "missed, with an error in a change of 37% (45% among films), against a bar of 15% and 90% for predicting no change", "least_change_taken_as_resolved": "57%"}, "Tauc gap": {"bar": "missed, with an error in a change of 23%, against a bar of 9% and 39% for predicting no change", "least_change_taken_as_resolved": "26%"}, "mean bond length": {"bar": "missed, with an error in a change of 2.7% among films, against a bar of 2% and 22% for predicting no change", "least_change_taken_as_resolved": "4%"}, "mean coordination number": {"bar": "missed, with an error in a change of 13% (15% among films), against a bar of 10% and 69% for predicting no change", "least_change_taken_as_resolved": "17%"}}}, "density_g_per_cm3": {"mean": 7.227, "standard_error": 0.112, "cells": 6}, "youngs_modulus_gpa": {"mean": 108.178, "standard_error": 4.922, "cells": 6}, "refractive_index": {"mean": 2.024, "standard_error": 0.021, "cells": 4}, "static_dielectric_constant": {"mean": 15.012, "standard_error": 0.922, "cells": 4}, "tauc_gap_ev": {"mean": 4.809, "standard_error": 0.088, "cells": 4}, "mean_coordination": {"mean": 5.578, "standard_error": 0.068, "cells": 6}, "mean_bond_length_angstrom": {"mean": 1.964, "standard_error": 0.005, "cells": 6}, "formation_energy_ev_per_atom": {"mean": -3.173, "standard_error": 0.007, "cells": 6}, "reuss_lower_bound_on_youngs_modulus_gpa": 91.961, "neighbours": {"Al": {"O": {"number": 4.643, "median_distance_angstrom": 1.801}}, "Hf": {"O": {"number": 6.417, "median_distance_angstrom": 2.112}}, "O": {"Al": {"number": 0.464, "median_distance_angstrom": 1.801}, "Hf": {"number": 0.55, "median_distance_angstrom": 2.112}, "Ta": {"number": 1.536, "median_distance_angstrom": 1.96}}, "Ta": {"O": {"number": 5.658, "median_distance_angstrom": 1.96}}}, "spectrum": {"note": "Near and below the gap it includes the defect states that so fast a quench leaves.", "photon_energy_ev": [3.8, 4.3, 4.8, 5.3, 5.8, 6.3, 6.8, 7.3, 7.8], "epsilon_2": [0.0, 0.0, 0.055, 0.458, 1.842, 3.353, 4.301, 4.638, 4.58]}, "notes_on_the_results": {"remarks": ["HSE06's highest filled and lowest empty levels at Γ, which may be a defect's, lie 4.58, 4.72, 4.81, 4.92 eV apart in the cells. It puts the six levels on each side of the gap 1.08 eV further apart, on average, than r²SCAN does.", "Tauc's line is fitted to the cells' mean r²SCAN spectrum of independent electrons, raised by that much, where α is 30,000 to 200,000 cm⁻¹. α first reaches 10,000 cm⁻¹ at 4.90 eV and 100,000 cm⁻¹ at 5.50 eV.", "The cells' own indices are 2.085, 2.014, 2.004, 1.990, and those cells' mean density is 7.257 g/cm³."]}, "run_times": ["melt and quench on the learned potential PET-MAD-S 1.6 (with VASP's single points, to correct its pressure), 6 runs (102 atoms): 6,122 to 8,580 s each on 4 vCPUs (AMD EPYC, Intel Xeon).", "r²SCAN+rVV10 relaxation in VASP, 6 runs (102 atoms): 417 to 2,118 s each on 16 vCPUs (AMD EPYC, Intel Xeon).", "r²SCAN response to a field in VASP, 4 runs (102 atoms): 1,890 to 3,212 s each on 16 vCPUs (AMD EPYC).", "r²SCAN+rVV10 force constants in VASP, 4 runs (102 atoms): 664 to 920 s each on 16 vCPUs (AMD EPYC).", "r²SCAN+rVV10 elastic constants in VASP, 6 runs (102 atoms): 1,157 to 1,401 s each on 16 vCPUs (AMD EPYC, Intel Xeon).", "HSE06 levels in VASP, 4 runs (102 atoms): 234 to 467 s each on 16 vCPUs (AMD EPYC).", "r²SCAN optical spectrum in VASP, 4 runs (102 atoms): 640 to 1,152 s each on 16 vCPUs (AMD EPYC)."]}